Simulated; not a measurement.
{"formula": "Y6UO12", "space_group": "R-3", "property": "Seebeck coefficient against doping and temperature", "of": {"carriers": "electrons"}, "method": {"name": "Boltzmann equation at a constant relaxation time, on HSE06's bands with spin–orbit coupling, as our own script fitted them to its levels and r²SCAN's", "program": "The DFT code and BoltzTraP2 26.3.1", "known_error": "In our only tests with gaps over 1 eV in r²SCAN, on three oxides and TiCoSb, whose gaps reach 2.2 eV, it fell short of all 14 measured coefficients, typically by a third."}, "notes": ["BoltzTraP2 interpolated the bands from 130 k-points that symmetry leaves distinct, and misses further points near the edges by about 1 meV.", "Each mass is that of one parabolic band with as many electrons and the same conductivity or Seebeck coefficient.", "The values without an axis are for grains of all orientations side by side.", "While one sign of carrier conducts, the coefficient depends on how the relaxation time changes with energy, and not on its length. The second set of values has scattering in proportion to the density of states, which in doped crystals missed measurements by more, nearly always falling short, and sometimes had the wrong sign.", "The highest power factor is sought among the dopings of 10¹⁷ to 10²¹ per cm³ that give the coefficient the carriers' own sign, and leave the Fermi level within 0.5 eV of the gap.", "Doping only moves the Fermi level in the static crystal's bands, which is crude at 10²¹ per cm³. Phonon drag and polarons are left out, and whether the crystal can be so doped or so heated isn't calculated.", "The remaining notes are on the crystal's structure and ground state.", "Where empty 5f levels set the gap, that in r²SCAN can be far narrower than a hybrid functional's, and we haven't tested it against measurement.", "With spin–orbit coupling a gap in r²SCAN is usually too narrow, so it needn't be nearer the real one than the gap without."], "caution": "Some of these results are doubtful; see the notes after them.", "structure": {"cell": {"a": 9.945, "c": 9.373}, "sites": [["Y", "18f", 0.0376, 0.2511, 0.6417], ["U", "3a", 0, 0, 0], ["O", "18f", 0.03, 0.2205, 0.3978], ["O", "18f", 0.0358, 0.1958, 0.887]], "relaxed_in": "r²SCAN", "starting_structure": "a calculated one from the Materials Project"}, "values": {"net_doping_per_cm3": [1e+18, 1e+19, 1e+20, 1e+21], "seebeck_coefficient_microvolt_per_K": {"300 K": [-750, -551, -352, -144], "600 K": [-760, -562, -362, -153], "900 K": [-764, -565, -366, -156]}, "seebeck_coefficient_with_scattering_by_density_of_states_microvolt_per_K": {"300 K": [-723, -525, -326, -120], "600 K": [-750, -552, -353, -144], "900 K": [-759, -561, -362, -153]}, "seebeck_coefficient_by_axis_microvolt_per_K": {"a": {"300 K": [-752, -553, -354, -146], "600 K": [-762, -563, -364, -154], "900 K": [-764, -566, -366, -157]}, "c": {"300 K": [-744, -545, -346, -138], "600 K": [-757, -559, -359, -150], "900 K": [-761, -563, -363, -154]}}, "conductivity_over_relaxation_time_1e18_per_ohm_m_s": {"300 K": [0.00029, 0.0029, 0.028, 0.24], "600 K": [0.00013, 0.0013, 0.013, 0.11], "900 K": [8.8e-05, 0.00088, 0.0086, 0.075]}, "conductivity_over_relaxation_time_by_axis_1e18_per_ohm_m_s": {"a": {"300 K": [0.00031, 0.0031, 0.03, 0.25], "600 K": [0.00015, 0.0015, 0.014, 0.12], "900 K": [9.6e-05, 0.00096, 0.0094, 0.082]}, "c": {"300 K": [0.00025, 0.0025, 0.024, 0.2], "600 K": [0.00011, 0.0011, 0.011, 0.093], "900 K": [7.2e-05, 0.00072, 0.007, 0.061]}}, "fermi_level_above_the_conduction_band_bottom_eV": {"300 K": [-0.2, -0.14, -0.08, -0.02], "600 K": [-0.43, -0.31, -0.19, -0.06], "900 K": [-0.66, -0.48, -0.3, -0.11]}, "conductivity_mass_in_electron_masses": {"300 K": [98, 98, 100, 120], "600 K": [210, 210, 210, 250], "900 K": [320, 320, 330, 380]}, "seebeck_mass_in_electron_masses": {"300 K": [7.3, 7.3, 7.1, 5.7], "600 K": [3.9, 3.9, 3.9, 3.1], "900 K": [2.7, 2.7, 2.6, 2.2]}, "highest_power_factor_over_relaxation_time_1e10_W_per_m_K2_s": {"300 K": 0.57, "600 K": 0.3, "900 K": 0.2}, "doping_at_that_power_factor_per_cm3": {"300 K": 5e+20, "600 K": 6e+20, "900 K": 6e+20}, "seebeck_coefficient_at_that_power_factor_microvolt_per_K": {"300 K": -205, "600 K": -208, "900 K": -208}, "gap_of_these_bands_eV": 3.64}, "ground_state": {"method": "r²SCAN", "program": "dft", "energy_above_hull_meV_per_atom": 0, "magnetic_order": "none"}, "notes_on_the_results": {"notes": ["The electrons are so heavy that they may hop rather than move in bands, which the calculation assumes.", "The bands are r²SCAN's, corrected by a fit to HSE06's own levels at 36 k-points. Near the edges the fit misses a point that is left out of it by about 4 meV, on average.", "The bands have a gap of 3.64 eV, against a gap of 2.02 eV in r²SCAN with spin–orbit coupling. HSE06 places f bands only roughly, so these results would be unreliable if the narrow f bands of U lay near a band edge, which this calculation doesn't tell.", "Within 0.3 eV of their bottom, the conduction bands have minima at the zone-boundary point k = (0, 1, 0.5) (one valley). Here k is in the reciprocal axes of the conventional cell. Valleys with a barrier of under 15 meV between them count as one.", "The electrons are so heavy that their band is probably the f band of U, so these values are unreliable."]}, "run_times": {"this_property": ["r²SCAN+SOC single point with band energies, 4 runs (19 atoms, 54 k-points): from 20 s (bands at 6 k-points) to 54 s (bands at 85 k-points) on 16 vCPUs (Intel Xeon), summing to 2.6 min.", "Gaussian-process model of a hybrid's correction to the bands, 3 runs: 1 s each on 4 vCPUs (AMD EPYC), summing to 3 s.", "HSE06+SOC single point with band energies, 4 runs (19 atoms, 3×3×3 k-mesh, light settings): from 4.9 min (bands at 6 k-points) to 14 min (bands at 9 k-points) on 32 vCPUs, summing to 38 min.", "BoltzTraP2, band interpolation and Boltzmann transport (19 atoms, 16 bands, 130 irreducible k-points): 3 s on 4 vCPUs (AMD EPYC).", "BoltzTraP2, band interpolation and search for valleys (19 atoms, 16 bands, 130 irreducible k-points): 2 s on 4 vCPUs (AMD EPYC).", "Together these used 21 vCPU-hours."]}}